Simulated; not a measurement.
{"formula": "Li3N", "space_group": "P6/mmm", "property": "the thermal expansion, the Grüneisen parameter, and the volume and bulk modulus when warm", "method": {"name": "quasi-harmonic phonons, starting from the crystal as relaxed in r²SCAN", "program": "The DFT code; the learned potential PET-OMAD; the learned potential PET-MAD; the learned potential PET-OMat", "settings": {"functional": "r2SCAN", "axes": false}, "run_in": "r²SCAN", "in_general": "Phonons at a few wavevectors are calculated with the crystal pulled and pushed, after relaxing it in the chosen functional. Grüneisen's relation gives the expansion, at the volume of 0 K. Further anharmonicity and magnetic disorder are left out. For 50 simple crystals at 300 K, PBEsol and r²SCAN were typically 5–10% off measurement, and one time in ten a quarter off (Adachi, 2009; Corruccini and Gniewek, 1961; others). The DFT code gives the forces and stresses. Our own scripts take the compliance and the phonons by finite differences, and sum over the modes. Learned potentials, on structures that they relaxed, usually guide the choice of wavevectors and swelling.", "caveats": ["Here the full approximation takes each frequency as a straight line in the strain. In our test on seven cubic crystals, a fifth to a third of its rise over the first-order value came from that simplification."]}, "values": {"mean_linear_thermal_expansion_at_300_K_by_r²SCAN_in_10⁻⁶/K": null, "mean_linear_thermal_expansion_from_300_to_1000_K_by_r²SCAN_in_10⁻⁶/K": null, "mean_Grüneisen_parameter_at_300_K_by_r²SCAN": null, "thermal_pressure_coefficient_at_300_K_by_r²SCAN_in_MPa/K": null, "Reuss_bulk_modulus_at_300_K_by_r²SCAN_in_GPa": null, "heat_capacity_at_constant_pressure_at_300_K_by_r²SCAN_in_J/(K·mol_of_atoms)": null, "volume_at_300_K_with_vibrations_by_r²SCAN_in_Å³_per_atom": null, "mean_linear_thermal_expansion_at_300_K_in_the_full_quasi-harmonic_approximation_by_r²SCAN_in_10⁻⁶/K": null, "share_of_the_positive_part_of_the_expansion_at_300_K_that_modes_with_a_negative_Grüneisen_parameter_cancel_by_r²SCAN_in_%": null}, "structure": {"cell": {"a": 3.61, "c": 3.856}, "sites": [["Li", "1a", 0, 0, 0], ["Li", "2d", "1/3", "2/3", 0.5], ["N", "1b", 0, 0, 0.5]], "relaxed_in": "r²SCAN", "starting_structure": "a measured one from the Crystallography Open Database"}, "notes_on_the_results": {"notes": ["Thermal expansion, quasi-harmonic to first order, in the DFT code with r²SCAN. The expansion isn't settled, since some modes change so steeply with strain that the approximation fails by 300 K, as it does near a soft mode or in a very anharmonic crystal. The mode most at fault lies at 45 cm⁻¹, with 100% of its kinetic energy on Li, and has a Grüneisen parameter of −27.5. Taken at face value it gives a mean linear coefficient of 5.9 × 10⁻⁶/K. The numbers that follow may be far off, and aren't counted as results. The phonons are frozen waves at 4 special wavevectors, in supercells of up to 24 atoms, with the crystal pulled and pushed by up to 0.8%. The wavevectors were chosen from the lattice alone, since none of the learned potentials could guide the choice.", "At 300 K the mean linear coefficient is 5.9 × 10⁻⁶/K. The mean coefficient is −5.0 at 100 K, 1.4 at 200 K, 8.4 at 400 K, 9.7 at 500 K, 11.1 at 700 K, 11.9 at 1000 K and 12.2 at 1300 K, and averages 10.3 from 300 to 1000 K. The modes and the stiffness are kept as at 0 K, so a real crystal's coefficient usually rises further when hot.", "At 300 K the coefficient is the mean Grüneisen parameter, 0.34, times the heat capacity, 2.73 J/(K cm³), over three times the bulk modulus, 53.0 GPa by Reuss's bound, all at the volume that zero-point motion gives at 0 K. The first two multiply to the thermal pressure coefficient, by which the pressure rises at fixed volume: 0.94 MPa/K. The full quasi-harmonic approximation, which lets the crystal soften as it swells, gives 6.6 × 10⁻⁶/K, and in insulators tends to overshoot. Here the full approximation takes each frequency as a straight line in the strain. In our test on seven cubic crystals, a fifth to a third of its rise over the first-order value came from that simplification.", "The lowest third of the modes, at 203 cm⁻¹ on average and with 85% of their kinetic energy on Li, have a Grüneisen parameter of −0.63, and add −4.5 × 10⁻⁶/K to the mean coefficient. For the middle third (383 cm⁻¹, 55% on Li) those are 1.02 and 6.1, and for the highest (605 cm⁻¹, 85% on Li) 1.07 and 4.4. Each parameter may be off by 0.4 or more.", "Modes with a negative Grüneisen parameter, which stiffen as the crystal swells, take 9.3 × 10⁻⁶/K from the mean coefficient, which is 61% of what the rest adds. They lie at 96 cm⁻¹ on average, with 95% of their kinetic energy on Li.", "Zero-point motion changes the static crystal's volume by +1.93%, and warming to 300 K by a further −0.06%, which makes 11.08 Å³ per atom. That takes the bulk modulus from the static crystal's 56.3 GPa to 53.1. The heat capacity at 300 K is 18.2 J/(K·mol of atoms) at constant volume, and 18.3 at constant pressure.", "The calculated modes' frequencies follow, in cm⁻¹ at the volume of 0 K, with each one's Grüneisen parameter under an even pressure in brackets. At q = (0, 0, 1/6), which stands for 16.7% of the zone: 2 × 53 (−0.70), 69 (−18), 143 (1.45), 2 × 320 (−0.22), 2 × 415 (2.22), 519 (0.61), 2 × 618 (1.03), 713 (1.50). At A, which stands for 8.3% of the zone: 115 (−3.85), 2 × 117 (−0.78), 281 (1.15), 2 × 290 (−0.20), 2 × 412 (2.23), 583 (0.81), 2 × 617 (1.03), 634 (1.59). At q = (1/2, 0, 1/6), which stands for 50.0% of the zone: 170 (−0.38), 241 (−0.21), 262 (0.53), 273 (2.78), 350 (0.41), 374 (1.20), 375 (0.79), 396 (1.29), 514 (0.72), 602 (1.24), 653 (1.04), 668 (1.51). At L, which stands for 25.0% of the zone: 145 (−2.98), 229 (0.02), 272 (2.79), 309 (−0.08), 330 (1.27), 377 (2.07), 481 (0.84), 484 (1.02), 493 (0.48), 550 (1.53), 650 (1.06), 654 (1.26). Here q is in the reciprocal axes of the conventional cell.", "In DFT the crystal is stable at the wavevectors that were calculated, at the volume that it has at rest. But in the learned potentials PET-OMAD, PET-MAD and PET-OMat, which relax the structure in place of DFT, the crystal has imaginary modes of 127i, 128i and 32i cm⁻¹ at rest or under a slight strain. None of the distortions that DFT tried, frozen in with nothing relaxed, lowers its energy noticeably. If it has a very soft mode after all, DFT's wavevectors miss what that adds. Left out are defects, melting and other changes of phase, and any anharmonicity beyond the modes' shift with strain."]}, "run_times": {"this_calculation": ["The learned potential PET-OMAD, relaxation, and quasi-harmonic phonons in supercells (4-atom unit cell): 38 s on 4 vCPUs (Intel Xeon).", "The learned potential PET-MAD, relaxation, and quasi-harmonic phonons in supercells (4-atom unit cell): 67 s on 4 vCPUs (Intel Xeon).", "The learned potential PET-OMat, relaxation, and quasi-harmonic phonons in supercells (4-atom unit cell): 34 s on 4 vCPUs (Intel Xeon).", "The learned potential PET-MAD, search for soft phonons and shears in small supercells, with nothing relaxed (4-atom unit cell, 17 irreducible q-points): 38 s on 4 vCPUs (Intel Xeon).", "The learned potential PET-OMat, search for soft phonons and shears in small supercells, with nothing relaxed (4-atom unit cell, 17 irreducible q-points): 25 s on 4 vCPUs (Intel Xeon).", "r²SCAN single point, 23 runs: from 2 s (4 atoms, 10×10×10 k-mesh) to 19 s (8 atoms, 288 k-points) on 4 vCPUs (AMD EPYC), summing to 3.1 min.", "r²SCAN single point, 8 runs (24 atoms): from 10 s (108 k-points) to 21 s (96 k-points) on 16 vCPUs, summing to 2.3 min.", "Together these used 63 vCPU-minutes."]}}